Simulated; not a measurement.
{"material": "amorphous SiO₂/largely crystalline HfO₂ with an oxide layer of 75% Ta and 25% Ga", "family": "dipole layers between amorphous silica and largely crystalline hafnia", "design": {"dopant": "Ga", "codopant": "Ta", "share": 75}, "added_cations_1e14_per_cm2": {"Ga": 1.81, "Ta": 5.44}, "method": "Learned potentials made this structure. NEP89 quenched the two films, and PET-MAD relaxed them, and then, with every mass set to 25 u, melted the middle of the stack at 5000 K, held it at 3200 K for 4.5 ps, cooled it to 1400 K in 9 ps and then to 100 K, and relaxed it. r²SCAN at 500 eV (PAW, Γ point, dipole correction) then relaxed it for up to 12 steps, towards 0.12 eV/Å. Atoms tagged 0 stayed where the potentials put them, and those tagged 2 moved as one body. The undoped stacks' and crystalline oxides' values were calculated beforehand in the DFT code, with the same PAW files. A threshold shift is the vacuum step of a blank, which is the same stack with a layer of HfO₂, less this stack's.", "check_against_measurements": "This method missed its check: for six elements, differences between mean shifts were 0.32 V off, where 0.25 was allowed and predicting no change gives 0.44. That supports a large change's direction, and not its size. The other quantities are unchecked. No measured shift was compared for Ga.", "limits": "There is no silicon channel, gate metal or fixed charge, and the layer was put at the interface by hand. The potentials have no explicit long-range electrostatics. PET-MAD's energies favour large dipoles more than r²SCAN's do, so it probably exaggerates differences between layers. The slab's free faces can set its gap. The melt's height is fixed by an assumed volume for each oxide, which the added thickness mostly repeats.", "note": "This is one small glass. Its step scatters from glass to glass by 0.6 to 1.2 V, depending on the layer, so only the mean of many is a prediction. A state's shares are as the DFT code divides it among the atoms, and another division would give other shares.", "zero_of_the_shifts": "The blank only adds HfO₂ to HfO₂, which should shift nothing, yet its vacuum step lies 0.26 ± 0.05 V from that of the stack with no layer, for an unknown cause. So the zero of these shifts is unsure by about that much, and those from the blank were mostly more negative than the measured ones. This layer's mean shift is negative from the blank and positive from the stack with no layer, so the calculation doesn't show which way it moves a threshold.", "threshold_shift_of_all_cells_V": {"mean": -0.124, "standard_error": 0.075, "cells": 127, "mean_from_the_stack_with_no_layer": 0.145}, "left_out_of_the_mean_because": "the gap was under 0.2 eV", "r2SCAN": {"vacuum_step_hafnia_less_silica_eV": -3.045, "slab_gap_eV": 0.047, "highest_filled_state_shares": {"O": 0.96, "Si": 0.04, "Hf": 0.0, "Ta": 0.0, "Ga": 0.0}, "lowest_empty_state_shares": {"O": 0.36, "Si": 0.0, "Hf": 0.13, "Ta": 0.5, "Ga": 0.0}, "threshold_shift_V": 1.623, "largest_force_left_eV_per_angstrom": 0.107, "dopants": {"Ga": {"effective_coordination_number": 4.39, "oxygen_bond_angstrom": 1.868, "share_of_its_oxygens_on_Si": 0.44, "share_of_its_oxygens_on_Hf": 0.33}, "Ta": {"effective_coordination_number": 4.77, "oxygen_bond_angstrom": 1.922, "share_of_its_oxygens_on_Si": 0.26, "share_of_its_oxygens_on_Hf": 0.56}}, "Si_O_Si_bridges": 43, "oxygens_on_one_Si": 10, "O_O_bonds": 0}, "structure_from_the_learned_potentials": {"cell_angstrom": [10.5, 10.5, 30.0], "elements": "O O Si O O O O O O Si Si O Si Si Si O O O Si O O O Si O O O Si Si O O Si O O O Si O Si O O Si O O O O O Si O Si O Si Si O O Si Si Si O O O O O Si O O O O Si Si O O O O Hf Hf O Hf O O Hf O Hf O O Hf Hf O Hf O Hf O O O O O O Hf O O O O O Hf O Hf O O Hf Hf O O Hf O O O O O O O O O Hf O O O O Hf O O Hf Hf Hf O O Hf O Hf Hf O O O O O Hf O Ta O O O O O Ta O O O Ta Ta Ta O O Ga Ga O Ta O O O O O O O", "tags": "10000100011111010100010000011110100100011101110110011100100100010010101011121212111122212122221111112211112121212221212212112212111122222222112211111111111111111111111111", "positions_angstrom": [[4.928, 4.34, 10.387], [2.27, 1.735, 8.676], [4.449, 5.534, 6.478], [8.019, 7.15, 5.485], [8.524, 3.012, 6.71], [10.055, 5.972, 10.649], [5.318, 6.712, 5.737], [0.569, 9.319, 8.926], [6.514, 10.289, 7.976], [2.752, 0.715, 9.828], [1.342, 7.537, 12.774], [6.231, 8.877, 10.364], [8.821, 0.819, 13.083], [1.312, 0.187, 12.451], [6.81, 8.898, 8.793], [8.171, 10.282, 11.991], [5.598, 1.404, 6.113], [8.371, 8.993, 9.389], [6.651, 0.181, 6.378], [6.735, 7.722, 7.683], [9.37, 0.597, 8.129], [2.741, 0.784, 13.141], [8.494, 4.187, 7.822], [1.124, 5.967, 8.601], [9.398, 8.479, 7.176], [2.342, 7.92, 7.454], [1.857, 1.486, 7.088], [9.232, 6.415, 11.984], [4.054, 1.073, 10.749], [6.734, 9.21, 15.854], [8.176, 3.851, 13.546], [7.057, 4.287, 8.523], [1.468, 0.272, 15.576], [2.818, 5.676, 6.384], [5.484, 4.293, 8.868], [8.393, 2.378, 12.918], [4.62, 2.615, 6.61], [8.17, 0.663, 5.941], [8.886, 5.684, 7.406], [5.71, 8.99, 14.557], [1.332, 9.148, 12.825], [6.246, 9.023, 13.043], [1.88, 10.378, 6.856], [4.171, 5.258, 12.619], [10.325, 7.0, 13.035], [1.122, 5.99, 10.215], [4.791, 5.529, 8.073], [3.591, 4.499, 11.287], [4.651, 10.213, 15.002], [1.972, 9.331, 8.089], [1.638, 6.504, 7.134], [8.082, 7.548, 11.787], [10.446, 0.846, 12.951], [7.22, 8.942, 11.719], [9.27, 1.555, 6.806], [6.573, 7.714, 6.063], [1.746, 7.159, 11.219], [0.367, 1.914, 6.529], [4.869, 4.063, 5.878], [3.258, 3.119, 12.148], [4.868, 2.918, 8.212], [9.285, 6.987, 6.524], [3.149, 9.836, 9.081], [8.632, 5.042, 12.578], [9.59, 3.572, 8.85], [6.321, 9.27, 5.591], [3.886, 1.606, 12.249], [9.541, 9.507, 8.432], [1.54, 0.555, 10.903], [3.066, 2.214, 6.291], [2.204, 4.804, 10.572], [0.346, 6.641, 6.133], [4.909, 4.31, 20.4], [8.349, 4.256, 20.418], [10.173, 0.376, 20.744], [3.125, 0.688, 22.977], [6.734, 0.442, 20.836], [8.375, 9.78, 22.499], [4.821, 9.399, 20.444], [6.624, 7.375, 24.512], [10.021, 1.764, 18.972], [3.02, 3.458, 17.767], [10.031, 5.649, 20.809], [5.118, 9.971, 17.128], [10.125, 5.936, 22.989], [3.121, 4.562, 24.462], [8.378, 3.271, 24.085], [4.977, 7.605, 14.868], [4.876, 8.523, 24.083], [5.176, 8.357, 18.453], [1.376, 7.052, 22.696], [4.874, 1.807, 22.692], [4.875, 7.054, 22.694], [3.123, 9.812, 24.445], [6.575, 8.361, 20.675], [8.444, 9.438, 20.394], [10.012, 3.123, 20.603], [2.86, 8.739, 16.572], [6.622, 3.084, 20.762], [8.335, 8.047, 18.855], [10.123, 7.374, 24.511], [3.125, 5.935, 22.989], [5.155, 2.779, 18.871], [1.37, 4.105, 20.44], [5.0, 0.323, 19.055], [1.408, 2.371, 19.325], [6.624, 5.938, 22.986], [3.303, 1.758, 19.023], [10.129, 2.122, 24.505], [1.235, 8.089, 18.567], [8.375, 8.526, 24.084], [4.893, 5.757, 18.912], [8.38, 4.53, 22.506], [1.379, 1.806, 22.687], [1.37, 9.778, 22.498], [8.152, 2.747, 18.892], [6.627, 9.818, 24.455], [3.055, 0.348, 20.714], [4.88, 9.779, 22.499], [10.13, 4.564, 24.463], [1.315, 9.504, 20.336], [3.125, 2.118, 24.512], [6.604, 5.675, 20.875], [1.356, 5.554, 19.014], [4.871, 4.528, 22.506], [4.874, 3.271, 24.087], [8.205, 5.57, 18.88], [6.626, 4.565, 24.457], [3.004, 6.712, 18.986], [6.641, 6.916, 19.229], [10.026, 6.793, 19.066], [3.152, 5.664, 20.808], [8.374, 7.055, 22.694], [10.127, 0.687, 22.979], [6.625, 2.125, 24.508], [1.375, 8.522, 24.083], [6.625, 0.689, 22.98], [3.128, 7.372, 24.515], [10.124, 9.816, 24.454], [8.376, 1.806, 22.692], [3.123, 8.311, 20.301], [2.982, 6.162, 16.844], [1.378, 3.271, 24.085], [1.375, 4.527, 22.504], [8.398, 0.065, 16.482], [8.395, 0.22, 18.841], [5.169, 1.928, 13.142], [1.209, 4.382, 15.498], [10.228, 3.65, 17.857], [8.429, 0.378, 14.611], [1.159, 9.56, 16.958], [1.146, 0.122, 18.526], [6.668, 0.852, 17.233], [4.613, 4.848, 15.341], [4.768, 3.83, 13.768], [2.967, 4.324, 16.227], [10.06, 4.614, 16.363], [9.565, 1.38, 16.896], [10.005, 6.327, 16.982], [3.289, 7.356, 15.401], [3.167, 0.917, 15.217], [3.608, 0.855, 17.095], [6.668, 1.661, 19.31], [3.42, 2.771, 14.951], [8.819, 4.033, 15.032], [10.176, 8.313, 20.574], [2.238, 6.996, 13.982], [6.586, 4.068, 13.742], [3.276, 3.153, 20.604], [9.82, 9.203, 16.61]]}, "structure_after_r2SCAN": {"cell_angstrom": [10.5, 10.5, 30.0], "elements": "O O Si O O O O O O Si Si O Si Si Si O O O Si O O O Si O O O Si Si O O Si O O O Si O Si O O Si O O O O O Si O Si O Si Si O O Si Si Si O O O O O Si O O O O Si Si O O O O Hf Hf O Hf O O Hf O Hf O O Hf Hf O Hf O Hf O O O O O O Hf O O O O O Hf O Hf O O Hf Hf O O Hf O O O O O O O O O Hf O O O O Hf O O Hf Hf Hf O O Hf O Hf Hf O O O O O Hf O Ta O O O O O Ta O O O Ta Ta Ta O O Ga Ga O Ta O O O O O O O", "tags": "10000100011111010100010000011110100100011101110110011100100100010010101011121212111122212122221111112211112121212221212212112212111122222222112211111111111111111111111111", "positions_angstrom": [[4.866, 4.353, 10.376], [2.27, 1.735, 8.676], [4.449, 5.534, 6.478], [8.019, 7.15, 5.485], [8.524, 3.012, 6.71], [9.947, 5.967, 10.584], [5.318, 6.712, 5.737], [0.569, 9.319, 8.926], [6.514, 10.289, 7.976], [2.74, 0.709, 9.808], [1.213, 7.494, 12.687], [6.146, 8.84, 10.305], [8.706, 0.767, 12.946], [1.22, 0.138, 12.369], [6.81, 8.898, 8.793], [8.062, 10.204, 11.901], [5.598, 1.404, 6.113], [8.362, 8.996, 9.4], [6.651, 0.181, 6.378], [6.735, 7.722, 7.683], [9.37, 0.597, 8.129], [2.625, 0.764, 13.092], [8.494, 4.187, 7.822], [1.124, 5.967, 8.601], [9.398, 8.479, 7.176], [2.342, 7.92, 7.454], [1.857, 1.486, 7.088], [9.116, 6.384, 11.903], [4.039, 1.022, 10.752], [6.554, 9.146, 15.733], [8.066, 3.773, 13.395], [7.057, 4.287, 8.523], [1.266, 0.217, 15.446], [2.818, 5.676, 6.384], [5.484, 4.293, 8.868], [8.277, 2.315, 12.741], [4.62, 2.615, 6.61], [8.17, 0.663, 5.941], [8.886, 5.684, 7.406], [5.538, 8.91, 14.432], [1.306, 9.105, 12.751], [6.103, 8.974, 12.946], [1.88, 10.378, 6.856], [4.045, 5.229, 12.614], [10.17, 7.051, 12.947], [1.016, 5.902, 10.182], [4.791, 5.529, 8.073], [3.516, 4.48, 11.249], [4.456, 10.117, 14.874], [1.972, 9.331, 8.089], [1.638, 6.504, 7.134], [7.914, 7.459, 11.727], [10.33, 0.752, 12.863], [7.111, 8.875, 11.648], [9.27, 1.555, 6.806], [6.573, 7.714, 6.063], [1.649, 7.085, 11.17], [0.367, 1.914, 6.529], [4.869, 4.063, 5.878], [3.252, 3.074, 12.105], [4.868, 2.918, 8.212], [9.285, 6.987, 6.524], [3.149, 9.836, 9.081], [8.587, 4.995, 12.521], [9.59, 3.572, 8.85], [6.321, 9.27, 5.591], [3.828, 1.549, 12.235], [9.541, 9.507, 8.432], [1.502, 0.551, 10.854], [3.066, 2.214, 6.291], [2.092, 4.722, 10.596], [0.346, 6.641, 6.133], [4.695, 4.19, 20.195], [8.137, 4.135, 20.208], [9.946, 0.247, 20.56], [2.906, 0.548, 22.774], [6.53, 0.308, 20.642], [8.156, 9.64, 22.295], [4.606, 9.27, 20.244], [6.405, 7.235, 24.308], [9.822, 1.65, 18.794], [2.808, 3.415, 17.684], [9.806, 5.523, 20.605], [4.919, 9.9, 16.968], [9.906, 5.796, 22.785], [2.902, 4.421, 24.258], [8.159, 3.131, 23.881], [4.813, 7.526, 14.762], [4.657, 8.382, 23.879], [4.968, 8.27, 18.272], [1.157, 6.912, 22.492], [4.655, 1.666, 22.488], [4.656, 6.914, 22.49], [2.904, 9.672, 24.242], [6.354, 8.225, 20.49], [8.225, 9.315, 20.195], [9.799, 3.003, 20.427], [2.658, 8.679, 16.429], [6.413, 2.961, 20.588], [8.117, 7.939, 18.666], [9.904, 7.234, 24.308], [2.906, 5.795, 22.785], [4.951, 2.679, 18.691], [1.154, 3.986, 20.233], [4.781, 0.227, 18.896], [1.201, 2.246, 19.156], [6.405, 5.798, 22.782], [3.096, 1.654, 18.862], [9.91, 1.981, 24.301], [1.016, 7.986, 18.378], [8.156, 8.385, 23.88], [4.678, 5.657, 18.731], [8.161, 4.39, 22.302], [1.16, 1.665, 22.483], [1.152, 9.637, 22.294], [7.947, 2.64, 18.704], [6.408, 9.677, 24.251], [2.835, 0.219, 20.529], [4.662, 9.638, 22.296], [9.911, 4.424, 24.259], [1.094, 9.378, 20.134], [2.906, 1.978, 24.308], [6.397, 5.547, 20.669], [1.137, 5.462, 18.832], [4.652, 4.388, 22.302], [4.656, 3.131, 23.883], [7.984, 5.455, 18.672], [6.407, 4.424, 24.253], [2.784, 6.605, 18.795], [6.426, 6.799, 19.026], [9.807, 6.682, 18.861], [2.935, 5.534, 20.611], [8.155, 6.914, 22.49], [9.908, 0.546, 22.775], [6.406, 1.984, 24.304], [1.156, 8.381, 23.879], [6.406, 0.549, 22.776], [2.909, 7.232, 24.311], [9.906, 9.675, 24.25], [8.158, 1.665, 22.488], [2.906, 8.193, 20.111], [2.811, 6.087, 16.695], [1.159, 3.13, 23.881], [1.156, 4.386, 22.3], [8.197, -0.002, 16.313], [8.182, 0.106, 18.652], [5.07, 1.845, 13.188], [1.06, 4.308, 15.366], [10.043, 3.563, 17.725], [8.249, 0.347, 14.465], [0.924, 9.46, 16.766], [0.905, 0.002, 18.35], [6.456, 0.793, 17.08], [4.527, 4.719, 15.326], [4.675, 3.779, 13.705], [2.811, 4.226, 16.11], [9.898, 4.511, 16.211], [9.385, 1.3, 16.74], [9.81, 6.236, 16.797], [3.121, 7.294, 15.28], [2.967, 0.856, 15.087], [3.411, 0.793, 16.943], [6.466, 1.548, 19.125], [3.239, 2.714, 14.863], [8.683, 3.861, 14.902], [9.959, 8.191, 20.38], [2.052, 6.893, 13.909], [6.483, 4.043, 13.579], [3.066, 3.033, 20.441], [9.58, 9.111, 16.418]]}, "run_times": ["melt and quench of 2 cells with the learned potential PET-MAD, 64 runs (170 atoms): 2,412 to 5,219 s each on 4 vCPUs (AMD EPYC, Intel Xeon).", "r²SCAN relaxation, 128 runs (170 atoms): 120 to 754 s each on 16 vCPUs (AMD EPYC, Intel Xeon).", "HSE06 single point, 4 runs (170 atoms): 473 to 785 s each on 16 vCPUs (AMD EPYC, Intel Xeon)."]}